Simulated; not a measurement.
{"formula": "SrMg2As2", "space_group": "P-3m1", "property": "point defect", "of": {"defect": "interstitial H"}, "method": {"name": "DD-RSH-CAM supercell at one k-point, with the atoms held where r²SCAN+rVV10 left them after a search in PBEsol, and corrected for its size", "program": "VASP 6.6.1, with our DFT code for the band gap and the permittivities, and pydefect 0.10.1 for the correction", "known_error": "Hydrogen's levels were 0.13 eV from measured ones on average in eight semiconductors."}, "notes": ["Charges from +1 to −1 were calculated, in a supercell of 50 atoms whose images lie 10.6 Å apart. There, at one mean-value k-point, away from Γ, VASP relaxed ten defect structures with PBEsol, and then, with r²SCAN+rVV10, the best at each charge that the defect held. A relaxation stops, often at its first step in the second functional, once it is predicted to gain under 4 meV more in the first or 8 meV in the second, and that gain is counted. One that runs out of steps may have up to 50 meV left. The size correction (after Kumagai and Oba) uses a static permittivity of 12.4 to 14.2 by axis.", "VASP then ran DD-RSH-CAM on four of the defect's structures and on the perfect cell, with the atoms held. Those are the states that were stable in r²SCAN or might become so, and the hybrid hasn't tested any other charge. The valence-band top is the perfect cell's highest level, moved by r²SCAN's step from its k-point to the true top, and the gap of 2.1 eV is DD-RSH-CAM's by our DFT code. DD-RSH-CAM's share of exact exchange falls from 100% at short range to 13% at long range, which is the inverse of the crystal's electronic permittivity, and is half way between at 0.4 Å.", "Only its likeliest places were calculated, so a lower one may have been missed. Only the nearest neighbours are listed, so longer bonds may be left out.", "The remaining notes are on the crystal's structure and ground state.", "The gap in r²SCAN+rVV10 is typically 20 to 30% too narrow, by our tests."], "values": {"host_band_gap_eV": 2.14, "stable_charges": [1, -1], "transition_levels": [{"charges": "+1/-1", "above_valence_band_eV": 1.04, "below_conduction_band_eV": 1.1}]}, "structure": {"cell": {"a": 4.401, "c": 7.385}, "sites": [["Sr", "1a", 0, 0, 0], ["Mg", "2d", "1/3", "2/3", 0.3715], ["As", "2d", "1/3", "2/3", 0.738]], "relaxed_in": "r²SCAN+rVV10", "starting_structure": "a calculated one from the Materials Project"}, "ground_state": {"method": "r²SCAN+rVV10", "program": "our DFT code", "energy_above_hull_meV_per_atom": 0, "magnetic_order": "none"}, "notes_on_the_results": {"notes": ["As the Fermi level rises through the gap, the defect's charge goes from +1 to −1. (+1/−1) lies 1.04 eV above the valence-band top and 1.10 eV below the conduction-band bottom. It takes more than one electron at once (negative U), and there the charge 0 lies 0.42 eV higher.", "Counting from the valence-band top, the study from r²SCAN+rVV10's energies, in HSE06's gap of 2.0 eV, has (+1/−1) at 0.83 eV. That puts (+1/−1) 1.12 eV below HSE06's conduction-band bottom.", "At a charge of +1, it has 1 As at 1.57 Å. At a charge of −1, it has 1 Mg at 1.87 Å and 3 Sr at 2.45 Å."]}, "run_times": {"this_property": ["Our DFT code, r²SCAN DFPT permittivity and Born charges with their ground state (5 atoms, 144 k-points, 320-point k-mesh for the density and further k-points of its own for the field's response): 38 s on 4 vCPUs (AMD EPYC).", "Our DFT code, RPA@r²SCAN dielectric matrix at one q-point with its ground state (5 atoms, 9 k-points, 1,112 empty bands, 150 eV screening cutoff): 17 s on 16 vCPUs (AMD EPYC).", "Our DFT code, DD-RSH-CAM single point (5 atoms, 75 k-points): 12 s on 16 vCPUs (AMD EPYC).", "Our DFT code, DD-RSH-CAM's screened stand-in single point with band energies (5 atoms, 75 k-points, bands at 4 k-points): 27 s on 16 vCPUs (AMD EPYC).", "Our DFT code, r²SCAN single point, 2 runs (5 atoms): 6 s (75 k-points) and 7 s (375 k-points) on 4 vCPUs (AMD EPYC).", "Our DFT code, r²SCAN single point with band energies, 2 runs (5 atoms, 75 k-points): 7 s (bands at 25 k-points) and 9 s (bands at 69 k-points) on 4 vCPUs (AMD EPYC).", "Our DFT code, HSE06 single point with band energies (5 atoms, 75 k-points, bands at 4 k-points): 20 s on 16 vCPUs (AMD EPYC).", "Our DFT code, r²SCAN single point with band energies (5 atoms, 196 k-points, bands at 4 k-points): 6 s on 4 vCPUs (AMD EPYC).", "Our DFT code, r²SCAN DFPT Γ-point phonons, permittivity and Born charges with their ground state (5 atoms, 144 k-points, 320-point k-mesh for the density and further k-points of its own for the field's response): 20 s on 16 vCPUs (AMD EPYC).", "pydefect, finite-size charge corrections, 17 runs: 2 to 3 s each on 4 vCPUs, summing to 42 s.", "Its runs, timed or not, include those on the perfect crystal, and the semilocal search for the defect's structures."]}}